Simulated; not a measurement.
{"material": "amorphous Ga₂O₃", "defect": "interstitial H", "method": "These results are calculated by density functional theory, in the hybrid HSE06 unless a key names another functional. The film is modelled by 6 periodic cells, with no surface, which were chosen from 8 for a low energy and a wide gap. First the learned potential PET-MAD-S 1.6 quenched them from the melt at about 50 K/ps, with springs to keep hot anions from pairing. r²SCAN then aged each by keeping whichever of over 100 local disturbances lowered it, and r²SCAN+rVV10 relaxed it to zero stress. Plain r²SCAN then relaxed its atoms once more. Each site is a random hollow of a cell. The film only relaxes about the defect, and isn't melted or annealed with it, so an impurity that was there during growth may be bonded otherwise. The search can move the defect by a bond or more, and to another place at each charge. Our plane-wave PAW DFT code relaxed each charge at fixed volume and spin, first in r²SCAN (500 eV) from distorted starts and from the neighbouring charges' structures, and then in HSE06 (450 eV) from the best of those, at the k-point (¼, ¼, ¼), with Γ too for the band edges. Spin–orbit coupling and zero-point motion are left out. Charged cells have Kumagai and Oba's correction, and vertical levels that of Gake et al., both in our own code, with the film's dielectric constants from perturbation theory in r²SCAN, at Γ in one to three of its cells.", "known_error": "In our tests, mostly on vacancies, H and main-group guests in oxides and nitrides, a site's thermodynamic level in HSE06 moved by 0.05 eV in VASP at the same structures (root mean square), by 0.2 in a cell four times as large, and by 0.2 with 60% more starts, which moved a mean of six sites by 0.1. Most hardly moved, and a few by 1 eV or more. Those starts moved HSE06's vertical levels by 0.4 eV, and formation energies in both HSE06 and r²SCAN by 0.2, apart from two sites in Si₃N₄. Where we compared them, HSE06's gaps of such cells lay from about 1.5 eV under measured ones (SiO₂ and AlN) to about 1 over (Nb₂O₅), so whether a level near an edge is in a real film's gap isn't settled.", "check_against_measurements": "In HSE06, eleven vertical levels in amorphous oxides were 0.9 eV from measured absorption, photoemission and detrapping energies (root mean square), which misses our bar of 0.6, though an absorption also has the attraction that these leave out. The error in a change was 1.2 eV, against 2.1 for predicting none. HSE06's thermodynamic levels in two silicate glasses failed against redox potentials in melts: under 80% of pairs were in order, and changes were worse than predicting none. A melt compensates each charge and these cells don't, and the errors follow the defect's charge, by about 1 eV for each unit.", "definitions": "A level is the Fermi level at which two relaxed charges are equal in energy, whatever barrier lies between them. A vertical level keeps the atoms of its first charge, and has no attraction between electron and hole. Each method's edges are its own highest filled and lowest empty levels of the same cell with nothing added. They can be tail states, and they and the film's own traps can lie on the miscoordinated atoms that a fast quench leaves. U is the level at which a charge gains an electron less that at which it loses one. It is given only at sites where every carrier is on or beside the defect, so its mean needn't be the difference of the mean levels. A carrier counts as spread if under about half of it lies in a sphere of 15 atoms' volume. So small a cell can't hold a shallow, hydrogen-like state. A state with no unpaired electron is spin-restricted. Each method has its own state of each charge, which is the lowest that it found, except that one with a spread carrier has to be 0.7 eV lower to count, and one with a carrier trapped elsewhere 0.5 eV. Charges that weren't tried can be lower, as the film itself can trap further carriers. A bond is any contact within 0.45 Å of the covalent radii's sum that no third atom bridges at over 80°. Formation energies have the Fermi level at the method's own valence edge, and exchange atoms with H₂ molecules. They leave out what the glass itself gained, where undoing the defect shows a gain. An atom's spin or share is that in its Voronoi cell.", "charges_tried": ["+1", "0", "−1"], "site": "1 of 6", "place_angstrom": [10.51, 1.3, 4.84], "the_host_cells_atoms_by_number_of_bonds_in_r2scan": {"Ga": {"4": 16, "5": 20, "6": 6}, "O": {"2": 1, "3": 50, "4": 12}}, "structure_before_relaxing_made_from_the_r2scan_host": {"lattice_angstrom": [[11.111, 0.098, 0.059], [0.102, 10.433, 0.263], [0.052, 0.265, 10.515]], "positions_angstrom": {"Ga1": [1.2, 8.9, 10.68], "Ga2": [6.72, 6.31, 1.29], "Ga3": [4.69, 10.46, 4.02], "Ga4": [2.4, 1.36, 5.32], "Ga5": [0.75, 6.71, 3.29], "Ga6": [3.93, 7.1, 3.35], "Ga7": [7.64, 6.76, 4.57], "Ga8": [7.87, 10.58, 6.47], "Ga9": [4.87, 10.24, 7.3], "Ga10": [8.64, 5.41, 9.49], "Ga11": [9.61, 8.95, 4.11], "Ga12": [8.02, 1.93, 9.23], "Ga13": [0.39, 2.63, 6.72], "Ga14": [7.77, 4.08, 3.4], "Ga15": [0.97, 6.97, 7.98], "Ga16": [3.79, 9.96, 0.9], "Ga17": [10.51, 0.43, 1.22], "Ga18": [8.23, 3.24, 6.55], "Ga19": [3.12, 8.26, 6.11], "Ga20": [4.16, 3.68, 3.56], "Ga21": [2.59, 4.76, 1.36], "Ga22": [6.22, 7.37, 7.66], "Ga23": [4.3, 7.14, -0.04], "Ga24": [2.93, 4.66, 9.01], "Ga25": [0.08, 9.61, 6.34], "Ga26": [8.02, 1.29, 3.11], "Ga27": [6.53, 9.09, 2.54], "Ga28": [5.93, 2.19, 5.08], "Ga29": [11.17, 5.56, 0.23], "Ga30": [2.01, 1.66, 2.13], "Ga31": [10.14, 5.52, 5.84], "Ga32": [9.03, 7.78, 7.33], "Ga33": [10.0, 10.26, 9.36], "Ga34": [2.04, 0.91, 8.44], "Ga35": [4.84, 1.81, 9.4], "Ga36": [6.63, 9.51, 9.96], "Ga37": [2.34, 5.07, 5.67], "Ga38": [6.11, 4.3, 9.17], "Ga39": [0.19, 2.93, 9.98], "Ga40": [1.76, 9.59, 3.54], "Ga41": [5.45, 4.99, 6.27], "Ga42": [9.3, 7.79, 1.32], "O43": [0.67, 5.65, 4.84], "O44": [8.42, 4.74, 5.06], "O45": [9.87, 1.63, 9.94], "O46": [1.35, 1.06, 3.73], "O47": [4.57, 8.45, 7.22], "O48": [9.44, 6.3, 0.33], "O49": [6.98, 5.29, 10.53], "O50": [6.32, 3.35, 6.48], "O51": [10.19, 9.11, 7.94], "O52": [9.38, 10.47, 2.79], "O53": [3.31, 0.21, 2.27], "O54": [7.96, 6.62, 8.27], "O55": [5.05, 6.97, 1.65], "O56": [0.92, 10.22, 9.39], "O57": [5.86, 0.36, 5.68], "O58": [6.41, 2.52, 10.02], "O59": [6.35, 0.44, 2.95], "O60": [6.27, 6.57, 5.77], "O61": [1.62, 4.32, 10.32], "O62": [8.36, 1.51, 7.41], "O63": [7.78, 8.47, 3.81], "O64": [10.22, 7.58, 2.89], "O65": [8.16, 10.44, 9.82], "O66": [10.25, 4.5, 9.85], "O67": [0.38, 8.89, 4.62], "O68": [3.64, 5.74, 10.38], "O69": [8.52, 2.85, 2.34], "O70": [0.92, 5.52, 1.83], "O71": [4.03, 4.3, 5.38], "O72": [4.33, 3.49, 8.84], "O73": [3.28, 6.74, 5.17], "O74": [3.1, 8.75, 10.64], "O75": [2.18, 5.53, 7.55], "O76": [7.44, 8.9, 7.27], "O77": [5.54, 0.32, 8.58], "O78": [3.28, 0.93, 7.07], "O79": [2.23, 7.81, 2.95], "O80": [1.09, 9.78, 1.73], "O81": [7.93, 3.86, 8.5], "O82": [5.6, 9.77, 0.94], "O83": [10.49, 6.39, 7.51], "O84": [9.42, 10.05, 5.62], "O85": [0.97, 7.19, 9.83], "O86": [3.13, 3.08, 2.04], "O87": [3.21, 1.14, 9.99], "O88": [0.48, 1.89, 1.13], "O89": [9.24, 7.21, 5.5], "O90": [3.11, 9.82, 5.07], "O91": [5.81, 7.92, 9.49], "O92": [5.99, 3.47, 3.66], "O93": [4.11, 1.82, 4.41], "O94": [7.49, 8.07, 1.14], "O95": [7.46, 5.83, 2.9], "O96": [3.5, 5.32, 2.93], "O97": [1.15, 2.55, 8.43], "O98": [0.75, 0.82, 6.42], "O99": [10.28, 9.09, 0.47], "O100": [5.37, 5.64, 8.01], "O101": [1.76, 3.19, 5.65], "O102": [7.83, 1.84, 4.92], "O103": [1.56, 8.43, 7.06], "O104": [5.03, 8.63, 3.61], "O105": [10.06, 3.75, 6.6], "H106": [10.51, 1.3, 4.84]}}, "gap_in_hse06_ev": 3.86, "gap_in_r2scan_ev": 2.68, "levels": [{"charges": "+1/0", "above_valence_edge_in_hse06_ev": null, "below_conduction_edge_in_hse06_ev": null, "notes_on_hse06": ["Here there is no value, as a carrier is spread over the cell at charge 0."]}, {"charges": "0/−1", "above_valence_edge_in_hse06_ev": null, "below_conduction_edge_in_hse06_ev": null, "notes_on_hse06": ["Here there is no value, as a carrier is spread over the cell at charge 0."]}, {"charges": "+1/−1", "above_valence_edge_in_hse06_ev": 4.19, "below_conduction_edge_in_hse06_ev": -0.33, "above_valence_edge_in_r2scan_ev": 3.22, "notes_on_hse06": ["Here it lies above the conduction edge, so charge −1 is at best metastable."]}], "vertical_levels": [{"from_charge": "−1", "to_charge": "0", "above_valence_edge_in_hse06_ev": 0.15, "below_conduction_edge_in_hse06_ev": 3.71}], "states_in_hse06": [{"charge": "+1", "unpaired_electrons": 0, "carriers": "on or beside the defect", "lowest_of_the_charges_tried_at_fermi_levels": "throughout the gap", "formation_energy_in_hse06_ev": -4.12, "formation_energy_in_r2scan_ev": -3.18, "correction_included_in_hse06_ev": 0.15, "bonds_of_the_added_H": "O at 0.96 Å", "unpaired_electrons_tried_in_either_method": [0], "starts": {"HSE06": 1, "r²SCAN": 20}, "largest_force_ev_per_angstrom": 0.024, "relaxed_positions_of_atoms_that_moved_over_0.15_angstrom": {"Ga8": [7.84, 10.51, 6.65], "Ga14": [7.74, 3.94, 3.57], "Ga25": [0.34, 9.58, 6.43], "Ga26": [8.16, 1.02, 3.47], "O44": [8.49, 4.92, 5.08], "O51": [10.08, 9.33, 7.69], "O52": [9.36, 10.37, 2.67], "O57": [5.97, 0.55, 5.83], "O63": [7.77, 8.3, 3.7], "O67": [0.25, 9.04, 4.69], "O69": [8.59, 2.72, 2.4], "O84": [8.92, 10.36, 5.19], "O95": [7.5, 5.68, 2.9], "O102": [7.84, 2.36, 4.8], "H106": [9.51, 2.87, 2.18]}}, {"charge": "0", "unpaired_electrons": 1, "carriers": "some spread over the cell", "bonds_of_the_added_H": "O at 0.96 Å", "atoms_with_most_spin": [{"atom": "Ga1", "spin": 0.02, "from_the_added_atom_angstrom": 5.7, "bonds": "O at 1.88, O at 1.90, O at 1.93, O at 1.96, O at 2.01 Å"}], "other_minima": [{"uncorrected_energy_over_this_in_hse06_ev": 2.13, "unpaired_electrons": 1, "carriers": "on or beside the defect"}], "unpaired_electrons_tried_in_either_method": [1], "starts": {"HSE06": 2, "r²SCAN": 26}, "largest_force_ev_per_angstrom": 0.018, "relaxed_positions_of_atoms_that_moved_over_0.15_angstrom": {"Ga8": [7.84, 10.51, 6.65], "Ga14": [7.75, 3.95, 3.56], "Ga25": [0.35, 9.58, 6.43], "Ga26": [8.16, 1.02, 3.48], "O44": [8.49, 4.92, 5.08], "O51": [10.08, 9.33, 7.69], "O52": [9.36, 10.37, 2.67], "O57": [5.98, 0.55, 5.83], "O63": [7.77, 8.31, 3.7], "O67": [0.25, 9.04, 4.69], "O69": [8.6, 2.72, 2.4], "O84": [8.93, 10.36, 5.19], "O95": [7.5, 5.68, 2.9], "O102": [7.84, 2.37, 4.79], "H106": [9.53, 2.87, 2.18]}}, {"charge": "−1", "unpaired_electrons": 0, "formation_energy_in_hse06_ev": 4.26, "formation_energy_in_r2scan_ev": 3.26, "correction_included_in_hse06_ev": 0.12, "bonds_of_the_added_H": "Ga at 1.53 Å", "unpaired_electrons_tried_in_either_method": [0], "starts": {"HSE06": 1, "r²SCAN": 15}, "largest_force_ev_per_angstrom": 0.027, "relaxed_positions_of_atoms_that_moved_over_0.15_angstrom": {"Ga13": [-0.04, 2.48, 5.45], "Ga24": [2.69, 4.35, 8.97], "Ga34": [2.01, 1.06, 8.41], "O61": [1.52, 4.39, 10.45], "O97": [1.45, 2.77, 8.57], "O101": [1.7, 3.17, 5.43], "H106": [10.26, 2.44, 4.22]}}]}